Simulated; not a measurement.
{"formula": "MnCu14Au", "space_group": "Amm2", "property": "magnetic ground state among collinear orders", "method": {"name": "r²SCAN", "program": "dft", "known_error": "On metals of V to Ni other than oxides and halides in our tests, it told rightly whether a magnet has a net moment or is an antiferromagnet in 82 of 96, made strong magnets' net moments 14% too large on average, and gave moments to 13 of 22 that have no magnetic order. Its competing phases and elements may have used any of our builds. Put on one zero, their energies agreed within 0.13 meV per atom in nine of ten, but about one magnetic run in fifty ended in another state."}, "notes": ["The moments are spins alone, and a site's is that within a sphere whose radius is about 0.4 of its atom's shortest bond.", "A label such as Cu5 counts that element's sites, in the structure's order.", "The values with spin–orbit coupling rest on a further run, with no atom moved and the spins started along c. All the others leave it out.", "Plain r²SCAN's moments in the antiferromagnetic metals that we tested were about right where the measured ones are large, but 1 to 2 μB too high where those are about 2 μB or less. Plain r²SCAN also gives moments, small or large, to many metals that have no magnetic order."], "caution": "Some of these results are doubtful; see the notes after them.", "structure": {"cell": {"a": 8.407, "b": 5.19, "c": 8.889}, "sites": [["Mn", "2a", 0, 0, 0], ["Cu", "2b", 0.5, 0, 0.1608], ["Cu", "2b", 0.5, 0, 0.661], ["Cu", "4c", 0.2543, 0, 0.8278], ["Cu", "4c", 0.2555, 0, 0.3256], ["Cu", "4d", 0, 0.2487, 0.7492], ["Cu", "4e", 0.5, 0.2497, 0.9092], ["Cu", "8f", 0.2603, 0.2471, 0.08], ["Au", "2a", 0, 0, 0.4998]], "relaxed_in": "r²SCAN", "starting_structure": "a calculated one from the Alexandria database"}, "values": {"magnetic_order": "antiferromagnetic", "kind_of_order_is_decided_in_this_method": true, "net_moment_μB_per_formula_unit": 0.0, "site_moments_μB": {"Mn": [3.95, -3.95], "Cu5": [0.04, -0.04, 0.0]}, "with_spin_orbit": {"sizes_of_spin_moments_μB": {"Mn": 3.94}}, "without_it_on_the_same_k_points": {"sizes_of_spin_moments_μB": {"Mn": 3.95}}, "list_of_orders": [{"order": "the ground state's order (spins opposed in half of the Mn–Mn pairs at 5.15 Å, all at 5.19 Å and all at 8.40 Å)", "energy_meV_per_magnetic_atom": -42}, {"order": "spins opposed in half of the Mn–Mn pairs at 5.15 Å, all at 5.19 Å and none at 8.40 Å", "energy_meV_per_magnetic_atom": -35}, {"order": "spins opposed in all of the Mn–Mn pairs at 5.15 Å, none at 5.19 Å and all at 8.40 Å", "energy_meV_per_magnetic_atom": -26}, {"order": "spins opposed in all of the Mn–Mn pairs at 5.15 Å, none at 5.19 Å and none at 8.40 Å", "energy_meV_per_magnetic_atom": -16.1}, {"order": "parallel spins", "energy_meV_per_magnetic_atom": 0}]}, "ground_state": {"method": "r²SCAN", "program": "dft", "energy_above_hull_meV_per_atom": 51}, "notes_on_the_results": {"notes": ["By their coarse meshes of k-points, the list's energies can be several meV off.", "Spins are opposed in half of the Mn–Mn pairs at 5.15 Å and in all at 5.19 Å. The spins form alternating (111) layers, 4.0 Å apart.", "This is the lowest state found from six collinear starts. The list's distances and energies, per Mn, are from rougher runs with fewer k-points, on the structure relaxed from parallel spins. With the two compared states relaxed and with the full k-points, this state lies 39 meV per Mn below parallel spins. The list leaves out further states, from +1.9 up."]}}